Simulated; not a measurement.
{"formula": "Ni5Pt7", "space_group": "C2", "property": "plasma frequency and Fermi velocity", "method": {"name": "r²SCAN", "program": "The DFT code and BoltzTraP2 26.3.1", "known_error": "In our tests on 28 metals, its plasma frequencies missed the measured ones by 13% in the median and were mostly too high, most of all in the magnets Fe and FeSn, at 1.7 and 2.6 times the measured."}, "notes": ["BoltzTraP2 interpolated the bands from 6898 irreducible k-points. The sums over the Fermi surface are at 300 K, without spin–orbit coupling. The plasma frequency is Drude's, unscreened. All electrons are taken to have one mean free path λ, which isn't calculated. Correlations that make electrons heavier are left out.", "These are the figures of the magnetic order that is given, and can change much with that order.", "The remaining notes are on the crystal's structure and ground state.", "r²SCAN can give a metal moments that are too large, or that the real one lacks, and can choose the wrong order."], "values": {"plasma_frequency_eV": 4.26, "rms_fermi_velocity_1e5_m_per_s": 3.0, "resistivity_times_mean_free_path_1e-16_ohm_m2": 10.5, "lowest_plasma_frequency_eV": 3.93, "highest_plasma_frequency_eV": 4.42, "resistivity_times_mean_free_path_along_best_axis_1e-16_ohm_m2": 9.57, "resistivity_times_mean_free_path_along_worst_axis_1e-16_ohm_m2": 11.8, "spin_polarisation_of_current_percent": 41}, "structure": {"cell": {"a": 13.147, "b": 5.341, "c": 4.657, "beta": 90.52}, "sites": [["Ni", "2a", 0, 0, 0], ["Ni", "4c", 0.1665, 0.0069, 0.3335], ["Ni", "4c", 0.1684, 0.2541, 0.8335], ["Pt", "2a", 0, 0.4901, 0], ["Pt", "2b", 0, 0.241, 0.5], ["Pt", "2b", 0, 0.7555, 0.5], ["Pt", "4c", 0.1687, 0.7634, 0.847], ["Pt", "4c", 0.1712, 0.5027, 0.3423]], "relaxed_in": "r²SCAN", "starting_structure": "a calculated one from the Alexandria database"}, "ground_state": {"method": "r²SCAN", "program": "dft", "energy_above_hull_meV_per_atom": 48, "magnetic_order": "ferromagnetic"}, "notes_on_the_results": {"notes": ["The plasma frequency is 4.42 eV at 3° from c, 4.40 along b and 3.93 at 3° from the normal to the bc plane, with a root mean square of 4.26.", "The resistivity times λ is 9.57 × 10⁻¹⁶ Ω m² along b, 10.4 along c and 11.8 along a, with a harmonic mean of 10.5.", "The mean plasma frequency is 3.58 eV for the majority spin and 2.31 eV for the minority spin, which add in squares. In these sums the two spins have 0.20 and 0.85 states per eV and atom, with root-mean-square velocities of 5.75 and 1.81 × 10⁵ m/s. With one relaxation time, the current's spin polarisation is 41%, in favour of the majority spin."]}, "run_times": {"this_property": ["r²SCAN single point with band energies, 37 runs (12 atoms, 540 k-points, spin-polarised): from 93 s (bands at 128 k-points) to 2.8 min (bands at 345 k-points) on 16 vCPUs (AMD EPYC), summing to 80 min.", "BoltzTraP2, band interpolation and Boltzmann transport, 4 runs (12 atoms, 25 bands): from 16 s (128 irreducible k-points) to 48 s (2,563 irreducible k-points) on 4 vCPUs (AMD EPYC), summing to 1.7 min.", "BoltzTraP2, band interpolation and Boltzmann transport (12 atoms, 25 bands, 6,898 irreducible k-points): 2.1 min on 32 vCPUs (AMD EPYC).", "Together these used 23 vCPU-hours."]}}